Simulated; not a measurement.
{"formula": "Ag2HgGeTe2Se2", "space_group": "C2", "property": "surface energy and band edges", "of": {"face": "(0 0 1)", "terminations": ["half a plane of Hg, with Te at 0.90 Å beneath it as cut", "half a plane of Hg, with Te at 0.90 Å beneath it as cut"]}, "method": {"name": "r²SCAN+rVV10 on a slab, with HSE06 for the band edges that are marked so", "program": "dft", "known_error": "In our tests on ten faces, ionisation energies were on average 0.4 eV off in HSE06 and 0.8 in r²SCAN, and up to 1.1 and 1.7 too low (MgO), and seven faces' affinities 0.3 and 0.4 eV off on average, and up to 0.9 and 1.2; the surface energy is untested."}, "notes": ["The cut leaves half of one plane on each side, and a face that ends in a whole plane can have very different values.", "The cut breaks 4.9 Ag–Te (2.74 Å), 2.4 Hg–Se (2.80 Å) and 2.4 Hg–Te (2.79 Å) bonds per nm², for the two new faces together.", "The slab's two sides end in the same planes, but their atoms may lie differently, so its energy and stress are their means, and any pair of numbers has one for each.", "The slab is bare and stoichiometric. A learned potential (PET-OMat) chose its cut and starting positions, from which r²SCAN+rVV10 relaxed it, with its middle held. A reconstruction may have been missed.", "The remaining notes are on the crystal's structure and ground state.", "The ground state's two gaps alone don't show whether spin–orbit coupling has inverted the bands.", "r²SCAN+rVV10 puts Cu's and Ag's filled d levels too high, so such a compound's gap is typically 0.6 to 1.1 eV too narrow, and can close."], "caution": "Some of these results are doubtful; see the notes after them.", "structure": {"cell": {"a": 13.499, "b": 6.108, "c": 6.079, "beta": 115.28}, "sites": [["Ag", "4c", 0.2451, 0, 0.2891], ["Hg", "2a", 0, 0.4065, 0], ["Ge", "2b", 0, 0.9214, 0.5], ["Te", "4c", 0.1357, 0.1824, 0.8364], ["Se", "4c", 0.1112, 0.7208, 0.3556]], "relaxed_in": "r²SCAN+rVV10", "starting_structure": "a calculated one from the Open Quantum Materials Database", "slab": {"atoms": 64, "thickness_A": 22.0, "surface_cell": {"a": 7.41, "b": 11.38, "gamma": 102.0}}}, "values": {"mean_surface_energy_J_per_m2": 0.36, "ionisation_energy_eV": [5.02, 5.05], "electron_affinity_eV": [4.8, 4.83], "ionisation_energy_hse06_eV": [5.31, 5.33], "electron_affinity_hse06_eV": [4.73, 4.75], "mean_tensile_surface_stress_averaged_over_directions_N_per_m": 0.2, "outer_atoms_move_out_from_slab_middle_A": [{"Hg": -1.23}, {"Hg": -1.2}]}, "ground_state": {"method": "r²SCAN+rVV10", "program": "dft", "energy_above_hull_meV_per_atom": 32, "magnetic_order": "none"}, "notes_on_the_results": {"notes": ["Relaxing moves Hg atoms by up to 1.4 Å, so the values are of a face that has rearranged, and may no longer end as it was cut.", "The values leave out spin–orbit coupling, which takes the crystal's gap from 0.23 to 0.13 eV, and can move both band edges. If it inverts the bands, the real face may have states that cross the gap.", "Another cut of this face, which the learned potential puts about as low or lower, wasn't calculated to the end or failed a check.", "The remaining notes are on the crystal's structure and ground state.", "The crystal's relaxation moved far from the starting structure."]}, "run_times": {"this_property": ["The learned potential PET-OMat, first guess at the structure, which DFT may not use (8 atoms): 9 s on 4 vCPUs (Intel Xeon).", "The learned potential PET-OMat, screening and relaxations of candidate slabs, 3 runs (at most 128 atoms): from 62 s (1 face) to 3.3 min (15 faces) on 16 vCPUs, summing to 5.5 min.", "r²SCAN+rVV10 relaxation in a fixed cell (24 atoms, 16 k-points, cell with vacuum, 7 steps): 4.8 min on 4 vCPUs (Intel Xeon Platinum 8124M).", "r²SCAN+rVV10 relaxation in a fixed cell, 7 runs (cell with vacuum): from 44 s (32 atoms, 16 k-points, 6 steps) to 3.9 min (48 atoms, 8 k-points, 16 steps) on 16 vCPUs (AMD EPYC), summing to 16 min.", "r²SCAN+rVV10 relaxation in a fixed cell (48 atoms, 6 k-points, cell with vacuum, 8 steps): 8 s on one H100 GPU.", "r²SCAN+rVV10 single point, 20 runs: from 17 s (24 atoms, 25 k-points, cell with vacuum) to 6.8 min (64 atoms, 40 k-points, cell with vacuum) on 16 vCPUs (AMD EPYC), summing to 38 min.", "r²SCAN+rVV10 single point, 6 runs: from 28 s (8 atoms, 150 k-points) to 5.2 min (48 atoms, 12 k-points, cell with vacuum) on 4 vCPUs, summing to 13 min.", "r²SCAN+rVV10 single point with band energies, 4 runs (cell with vacuum): from 55 s (32 atoms, 25 k-points, bands at 16 k-points) to 4.1 min (64 atoms, 12 k-points, bands at 17 k-points) on 16 vCPUs (AMD EPYC), summing to 12 min.", "r²SCAN+rVV10 single point with band energies (8 atoms, 75 k-points, bands at 1 k-point): 14 s on 4 vCPUs (AMD EPYC).", "HSE06 single point with band energies, 2 runs (8 atoms, 75 k-points): 35 s (bands at 3 k-points) and 54 s (bands at 5 k-points) on 16 vCPUs.", "HSE06 single point (8 atoms, 75 k-points): 2.5 min on 16 vCPUs (Intel Xeon Platinum 8259CL).", "HSE06 single point, 3 runs (cell with vacuum): from 84 s (24 atoms, 9 k-points) to 7.7 min (48 atoms, 6 k-points) on 16 vCPUs (AMD EPYC), summing to 15 min.", "Together these used 25 vCPU-hours and 8 s of an H100.", "These runs were for 5 cuts of its faces together."]}}